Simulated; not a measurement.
{"material": "amorphous SiO₂/largely crystalline HfO₂ with an oxide layer of 75% In and 25% Ge", "family": "dipole layers between amorphous silica and largely crystalline hafnia", "design": {"dopant": "Ge", "codopant": "In", "share": 75}, "added_cations_1e14_per_cm2": {"Ge": 1.81, "In": 5.44}, "method": "Learned potentials made this structure. NEP89 quenched the two films, and PET-MAD relaxed them, and then, with every mass set to 25 u, melted the middle of the stack at 5000 K, held it at 3200 K for 4.5 ps, cooled it to 1400 K in 9 ps and then to 100 K, and relaxed it. r²SCAN at 500 eV (PAW, Γ point, dipole correction) then relaxed it for up to 12 steps, towards 0.12 eV/Å. Atoms tagged 0 stayed where the potentials put them, and those tagged 2 moved as one body. The undoped stacks' and crystalline oxides' values were calculated beforehand in the DFT code, with the same PAW files. A threshold shift is the vacuum step of a blank, which is the same stack with a layer of HfO₂, less this stack's.", "check_against_measurements": "This method missed its check: for six elements, differences between mean shifts were 0.32 V off, where 0.25 was allowed and predicting no change gives 0.44. That supports a large change's direction, and not its size. The other quantities are unchecked. No measured shift was compared for Ge. No measured shift was compared for In.", "limits": "There is no silicon channel, gate metal or fixed charge, and the layer was put at the interface by hand. The potentials have no explicit long-range electrostatics. PET-MAD's energies favour large dipoles more than r²SCAN's do, so it probably exaggerates differences between layers. The slab's free faces can set its gap. The melt's height is fixed by an assumed volume for each oxide, which the added thickness mostly repeats.", "note": "This is one small glass. Its step scatters from glass to glass by 0.6 to 1.2 V, depending on the layer, so only the mean of many is a prediction. A state's shares are as the DFT code divides it among the atoms, and another division would give other shares.", "zero_of_the_shifts": "The blank only adds HfO₂ to HfO₂, which should shift nothing, yet its vacuum step lies 0.26 ± 0.05 V from that of the stack with no layer, for an unknown cause. So the zero of these shifts is unsure by about that much, and those from the blank were mostly more negative than the measured ones. This layer's mean shift is negative from the blank and positive from the stack with no layer, so the calculation doesn't show which way it moves a threshold.", "threshold_shift_of_all_cells_V": {"mean": -0.143, "standard_error": 0.076, "cells": 127, "mean_from_the_stack_with_no_layer": 0.118}, "r2SCAN": {"vacuum_step_hafnia_less_silica_eV": -0.837, "slab_gap_eV": 2.773, "highest_filled_state_shares": {"O": 0.96, "Si": 0.0, "Hf": 0.04, "In": 0.0, "Ge": 0.0}, "lowest_empty_state_shares": {"O": 0.54, "Si": 0.04, "Hf": 0.02, "In": 0.4, "Ge": 0.0}, "threshold_shift_V": -1.087, "largest_force_left_eV_per_angstrom": 0.061, "dopants": {"Ge": {"effective_coordination_number": 4.38, "oxygen_bond_angstrom": 1.789, "share_of_its_oxygens_on_Si": 0.25, "share_of_its_oxygens_on_Hf": 0.75}, "In": {"effective_coordination_number": 4.24, "oxygen_bond_angstrom": 2.066, "share_of_its_oxygens_on_Si": 0.6, "share_of_its_oxygens_on_Hf": 0.4}}, "Si_O_Si_bridges": 40, "oxygens_on_one_Si": 16, "O_O_bonds": 0}, "structure_from_the_learned_potentials": {"cell_angstrom": [10.5, 10.5, 29.0], "elements": "O O O O O Si O Si O O O O Si O Si O Si O Si O O O O Si O Si Si Si O Si O O O Si O Si Si O Si Si O O Si O O Si O Si O O O O O O O Si Si O O O O Si O O O O O O Si O O Si O O O O Hf O Hf Hf Hf Hf O O O O O O O Hf O O O O O O Hf O Hf Hf O O O O O O Hf O O O O Hf O Hf O O O Hf O Hf O O O O Hf O O O O O Hf Hf Hf O O Hf Hf O O Hf O Hf Hf Hf O O In In Ge O O In O In O In In O O O O O O Ge O", "tags": "111010001010100110011111111010010001111111010010001100111010000001000010112111222221212221211121221211112122112121212222221122122212111112112112111111111111111111111", "positions_angstrom": [[3.963, 1.986, 10.15], [2.374, 7.827, 9.996], [8.308, 6.56, 12.624], [7.817, 4.798, 8.051], [2.49, 9.782, 15.297], [1.522, 1.25, 6.3], [5.402, 3.393, 7.794], [4.64, 0.647, 6.432], [8.408, 4.142, 14.282], [2.52, 8.545, 5.48], [4.15, 4.757, 9.818], [1.077, 5.396, 6.781], [4.311, 0.585, 9.468], [9.558, 6.74, 8.012], [8.636, 4.002, 6.895], [10.017, 9.155, 11.816], [2.685, 7.605, 11.572], [3.071, 0.876, 6.186], [10.462, 2.067, 8.654], [6.219, 5.493, 11.438], [5.415, 10.06, 12.991], [7.822, 6.859, 9.906], [7.516, 0.208, 11.595], [9.982, 4.153, 14.015], [9.315, 0.945, 8.918], [1.281, 6.657, 13.738], [6.149, 9.74, 11.633], [1.106, 8.886, 6.198], [10.464, 3.829, 12.465], [4.436, 5.568, 5.799], [0.708, 10.421, 5.738], [0.457, 2.775, 10.051], [4.964, 9.688, 5.798], [10.241, 6.297, 6.593], [1.336, 2.779, 5.695], [7.76, 1.668, 12.413], [4.62, 5.301, 11.267], [8.55, 1.289, 13.78], [1.284, 3.269, 16.359], [8.871, 0.225, 14.995], [4.05, 6.762, 11.591], [9.362, 4.83, 10.124], [2.011, 4.146, 6.327], [8.278, 0.779, 16.431], [1.316, 8.785, 7.824], [4.153, 4.334, 8.279], [8.255, 9.315, 14.639], [5.995, 3.208, 6.27], [0.04, 7.7, 5.815], [4.352, 5.691, 7.42], [1.427, 6.709, 12.117], [2.648, 7.501, 16.745], [7.597, 3.036, 6.164], [9.241, 5.176, 5.926], [2.93, 10.244, 9.326], [9.84, 3.556, 10.995], [7.262, 6.765, 11.45], [9.753, 3.099, 7.636], [6.561, 8.212, 11.574], [5.626, 4.54, 5.405], [3.855, 8.33, 7.719], [4.02, 8.399, 6.089], [4.667, 7.1, 5.353], [5.421, 1.825, 5.666], [1.115, 1.322, 7.845], [5.319, 10.156, 10.334], [2.792, 3.655, 7.68], [5.012, 0.698, 8.016], [2.661, 8.774, 8.742], [3.067, 4.83, 5.285], [0.239, 3.225, 15.102], [8.626, 5.834, 8.981], [7.404, 2.263, 18.282], [5.421, 5.193, 14.979], [2.215, 2.078, 23.714], [5.635, 3.035, 19.932], [3.788, 0.072, 13.904], [0.119, 5.633, 14.233], [7.465, 8.475, 23.286], [2.213, 5.889, 22.191], [0.464, 8.476, 23.289], [0.465, 3.225, 23.289], [7.465, 7.002, 21.898], [9.262, 3.161, 19.763], [0.464, 9.727, 21.704], [5.243, 7.37, 16.46], [0.465, 1.754, 21.899], [5.716, 7.33, 23.713], [0.465, 4.477, 21.706], [9.062, 6.916, 18.106], [9.212, 9.769, 23.66], [3.972, 2.003, 13.847], [2.228, 5.286, 20.026], [0.241, 0.41, 17.679], [9.214, 2.078, 23.712], [0.544, 5.947, 18.162], [3.965, 8.475, 23.29], [7.464, 1.753, 21.898], [9.321, 1.676, 18.37], [5.714, 5.889, 22.191], [9.17, 5.707, 19.916], [2.09, 1.862, 16.226], [4.049, 5.522, 18.066], [7.422, 7.885, 18.61], [2.214, 7.329, 23.715], [4.276, 8.174, 18.731], [5.714, 0.64, 22.188], [9.214, 7.328, 23.714], [1.811, 8.198, 19.903], [3.067, 2.726, 18.788], [3.962, 4.475, 21.708], [0.604, 9.717, 19.509], [7.464, 9.726, 21.703], [3.733, 5.884, 15.909], [3.962, 9.725, 21.705], [7.193, 5.148, 17.957], [2.212, 9.77, 23.663], [2.214, 0.64, 22.189], [0.465, 7.003, 21.9], [9.214, 0.64, 22.188], [5.714, 2.079, 23.713], [5.714, 4.521, 23.665], [5.06, 10.433, 15.731], [2.165, 0.57, 20.07], [7.464, 3.225, 23.289], [3.965, 1.753, 21.9], [2.088, 0.853, 12.755], [3.964, 7.002, 21.902], [7.462, 4.476, 21.706], [2.211, 4.52, 23.666], [7.329, 3.972, 19.641], [9.215, 5.889, 22.19], [5.788, 6.893, 18.433], [4.926, 0.573, 18.334], [9.454, 0.467, 19.927], [4.096, 4.2, 19.654], [4.054, 9.007, 16.883], [9.214, 4.518, 23.662], [2.357, 4.443, 16.268], [6.28, 1.232, 16.873], [5.715, 9.771, 23.662], [0.295, 4.506, 19.525], [2.339, 6.89, 18.643], [3.964, 3.224, 23.29], [6.425, 2.459, 12.513], [2.539, 10.217, 17.743], [7.303, 4.803, 15.899], [5.398, 3.443, 13.923], [3.292, 1.005, 18.803], [6.191, 2.839, 15.849], [10.15, 8.472, 18.293], [9.362, 10.344, 10.486], [8.586, 6.514, 16.146], [8.949, 7.441, 14.324], [2.823, 8.904, 12.54], [0.894, 9.742, 13.174], [3.083, 2.417, 11.91], [0.317, 3.218, 17.745], [4.032, 4.219, 12.332], [5.745, 5.635, 20.07], [0.506, 8.003, 14.253], [2.746, 6.388, 14.294], [0.036, 0.177, 15.029], [1.375, 0.271, 16.322], [8.763, 2.359, 11.314]]}, "structure_after_r2SCAN": {"cell_angstrom": [10.5, 10.5, 29.0], "elements": "O O O O O Si O Si O O O O Si O Si O Si O Si O O O O Si O Si Si Si O Si O O O Si O Si Si O Si Si O O Si O O Si O Si O O O O O O O Si Si O O O O Si O O O O O O Si O O Si O O O O Hf O Hf Hf Hf Hf O O O O O O O Hf O O O O O O Hf O Hf Hf O O O O O O Hf O O O O Hf O Hf O O O Hf O Hf O O O O Hf O O O O O Hf Hf Hf O O Hf Hf O O Hf O Hf Hf Hf O O In In Ge O O In O In O In In O O O O O O Ge O", "tags": "111010001010100110011111111010010001111111010010001100111010000001000010112111222221212221211121221211112122112121212222221122122212111112112112111111111111111111111", "positions_angstrom": [[4.008, 1.949, 10.181], [2.357, 7.845, 9.999], [8.304, 6.547, 12.579], [7.817, 4.798, 8.051], [2.348, 9.857, 15.246], [1.522, 1.25, 6.3], [5.402, 3.393, 7.794], [4.64, 0.647, 6.432], [8.277, 4.187, 14.257], [2.52, 8.545, 5.48], [4.118, 4.762, 9.812], [1.077, 5.396, 6.781], [4.307, 0.559, 9.461], [9.558, 6.74, 8.012], [8.636, 4.002, 6.895], [10.021, 9.177, 11.809], [2.636, 7.624, 11.58], [3.071, 0.876, 6.186], [10.462, 2.067, 8.654], [6.174, 5.514, 11.43], [5.355, 10.146, 12.913], [7.786, 6.853, 9.884], [7.458, 0.229, 11.501], [9.859, 4.178, 14.003], [9.312, 0.946, 8.899], [1.178, 6.67, 13.714], [6.112, 9.736, 11.594], [1.106, 8.886, 6.198], [10.377, 3.82, 12.474], [4.436, 5.568, 5.799], [0.708, 10.421, 5.738], [0.44, 2.774, 10.058], [4.964, 9.688, 5.798], [10.241, 6.297, 6.593], [1.336, 2.779, 5.695], [7.675, 1.691, 12.317], [4.576, 5.328, 11.257], [8.42, 1.318, 13.706], [1.136, 3.3, 16.363], [8.722, 0.249, 14.919], [4.004, 6.782, 11.59], [9.37, 4.846, 10.113], [2.011, 4.146, 6.327], [8.102, 0.797, 16.344], [1.316, 8.785, 7.824], [4.153, 4.334, 8.279], [8.122, 9.335, 14.546], [5.995, 3.208, 6.27], [0.04, 7.7, 5.815], [4.352, 5.691, 7.42], [1.368, 6.727, 12.096], [2.505, 7.543, 16.703], [7.597, 3.036, 6.164], [9.241, 5.176, 5.926], [2.906, 10.26, 9.299], [9.807, 3.56, 10.985], [7.236, 6.767, 11.431], [9.753, 3.099, 7.636], [6.554, 8.216, 11.607], [5.626, 4.54, 5.405], [3.855, 8.33, 7.719], [4.02, 8.399, 6.089], [4.667, 7.1, 5.353], [5.421, 1.825, 5.666], [1.115, 1.322, 7.845], [5.286, 10.043, 10.262], [2.792, 3.655, 7.68], [5.012, 0.698, 8.016], [2.661, 8.774, 8.742], [3.067, 4.83, 5.285], [0.084, 3.252, 15.111], [8.626, 5.834, 8.981], [7.21, 2.269, 18.251], [5.297, 5.229, 14.959], [2.011, 2.114, 23.674], [5.43, 3.058, 19.875], [3.752, 0.11, 13.908], [0.011, 5.652, 14.203], [7.261, 8.512, 23.247], [2.009, 5.926, 22.152], [0.26, 8.513, 23.25], [0.261, 3.261, 23.249], [7.261, 7.039, 21.859], [9.063, 3.207, 19.719], [0.26, 9.763, 21.665], [5.09, 7.422, 16.449], [0.261, 1.79, 21.859], [5.512, 7.367, 23.673], [0.261, 4.513, 21.666], [8.896, 6.971, 18.077], [9.008, 9.806, 23.62], [3.96, 2.034, 13.834], [2.033, 5.333, 19.98], [0.044, 0.467, 17.631], [9.01, 2.114, 23.673], [0.352, 5.975, 18.118], [3.761, 8.512, 23.25], [7.26, 1.789, 21.859], [9.133, 1.708, 18.35], [5.51, 5.925, 22.151], [8.979, 5.755, 19.877], [1.942, 1.89, 16.223], [3.875, 5.569, 18.037], [7.254, 7.921, 18.597], [2.01, 7.365, 23.675], [4.122, 8.234, 18.718], [5.509, 0.676, 22.149], [9.01, 7.365, 23.674], [1.626, 8.233, 19.861], [2.89, 2.763, 18.732], [3.758, 4.511, 21.668], [0.425, 9.759, 19.474], [7.26, 9.762, 21.663], [3.604, 5.906, 15.899], [3.758, 9.762, 21.666], [7.016, 5.178, 17.927], [2.008, 9.807, 23.623], [2.01, 0.676, 22.15], [0.261, 7.04, 21.86], [9.01, 0.677, 22.148], [5.51, 2.116, 23.674], [5.51, 4.557, 23.625], [4.95, 10.429, 15.676], [1.96, 0.636, 20.022], [7.26, 3.261, 23.25], [3.76, 1.789, 21.86], [2.034, 0.902, 12.756], [3.76, 7.038, 21.863], [7.258, 4.512, 21.666], [2.007, 4.556, 23.626], [7.127, 3.995, 19.617], [9.011, 5.926, 22.15], [5.614, 6.944, 18.426], [4.695, 0.57, 18.21], [9.263, 0.501, 19.892], [3.898, 4.24, 19.622], [3.903, 9.054, 16.884], [9.01, 4.555, 23.623], [2.206, 4.477, 16.262], [6.139, 1.274, 16.818], [5.511, 9.807, 23.622], [0.095, 4.548, 19.498], [2.127, 6.927, 18.594], [3.76, 3.261, 23.25], [6.351, 2.513, 12.393], [2.307, 10.204, 17.731], [7.172, 4.864, 15.879], [5.386, 3.496, 13.853], [3.086, 1.04, 18.742], [6.08, 2.874, 15.8], [9.996, 8.516, 18.238], [9.341, 10.325, 10.458], [8.455, 6.564, 16.111], [8.865, 7.474, 14.287], [2.778, 8.914, 12.552], [0.866, 9.781, 13.201], [3.067, 2.423, 11.899], [0.163, 3.256, 17.735], [3.982, 4.245, 12.313], [5.551, 5.652, 20.032], [0.424, 8.022, 14.231], [2.638, 6.379, 14.27], [-0.116, 0.208, 14.988], [1.202, 0.302, 16.291], [8.71, 2.377, 11.252]]}, "run_times": ["melt and quench of 2 cells with the learned potential PET-MAD, 64 runs (165 atoms): 2,403 to 6,592 s each on 4 vCPUs (AMD EPYC, Intel Xeon).", "r²SCAN relaxation, 128 runs (165 atoms): 144 to 1,420 s each on 16 vCPUs (AMD EPYC, Intel Xeon).", "HSE06 single point, 4 runs (165 atoms): 436 to 690 s each on 16 vCPUs (AMD EPYC, Intel Xeon)."]}